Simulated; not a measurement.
{"formula": "EuMgPb", "space_group": "Pnma", "property": "surface energy and work function", "of": {"face": "(1 0 1)", "termination": "Pb, with Eu at 0.09 Å beneath it as cut"}, "method": {"name": "r²SCAN on a slab", "program": "dft", "known_error": "In our r²SCAN tests on four faces of Fe and Ni, work functions were 0.25 to 1.0 eV too low, and Fe's mean surface energy matched measurement; other magnets' are untested."}, "notes": ["The slab was started in the crystal's magnetic order, and no other was tried at the face.", "The surface stress is rough: in our test on one face of a metal, it went from 0.8 to 1.9 N/m with the mesh and the thickness.", "The moments are sizes, for each element's outermost atoms, however deep those lie. Each is within a sphere whose radius is about 0.4 of its atom's shortest bond, so a change in that bond at the face changes the value by that alone.", "The cut breaks 10.3 Eu–Eu (4.16 to 4.20 Å), 10.3 Eu–Mg (3.74 to 3.81 Å), 10.3 Eu–Pb (3.38 to 3.41 Å) and 3.4 Mg–Pb (3.07 Å) bonds per nm², for the two new faces together.", "The slab is bare and stoichiometric. A learned potential (PET-OMat) chose its cut and starting positions, from which r²SCAN relaxed it. A reconstruction may have been missed, and no other thickness was tried.", "The values leave out spin–orbit coupling.", "The remaining notes are on the crystal's structure and ground state.", "r²SCAN puts Eu's filled 4f levels too high, which narrows the gap of a compound of divalent Eu or closes it, and its volume can be 5% too small.", "r²SCAN can choose the wrong magnetic order in a metal."], "caution": "The crystal's structure or ground state is in some doubt; see the notes after the results.", "values": {"surface_energy_J_per_m2": 0.67, "work_function_eV": 3.1, "tensile_surface_stress_averaged_over_directions_N_per_m": 0.6, "outer_atoms_move_out_from_slab_middle_A": {"Pb": -0.03}, "moment_within_spheres_of_topmost_atoms_μB": {"Eu": 6.95}, "their_moment_within_spheres_in_the_crystal_μB": {"Eu": 6.92}}, "structure": {"cell": {"a": 8.039, "b": 4.851, "c": 8.963}, "sites": [["Eu", "4c", 0.0143, 0.25, 0.191], ["Mg", "4c", 0.1485, 0.25, 0.5661], ["Pb", "4c", 0.2697, 0.25, 0.8914]], "relaxed_in": "r²SCAN", "starting_structure": "a calculated one from the Materials Project", "slab": {"atoms": 24, "thickness_A": 12.0, "surface_cell": {"a": 4.85, "b": 12.04, "gamma": 90.0}}}, "ground_state": {"method": "r²SCAN", "program": "dft", "energy_above_hull_meV_per_atom": 0, "magnetic_order": "ferromagnetic", "kind_of_order_is_decided_in_this_method": false}, "notes_on_the_results": {"notes": ["The remaining notes are on the crystal's structure and ground state.", "The magnetic order is undecided, since the lowest states are too close to rank with confidence.", "Spin–orbit coupling takes the ground state's density of states at the Fermi level from 0.28 to 0.65 per eV per atom. So large a change may come from a sharp peak, and is then unreliable."]}, "run_times": {"this_property": ["The learned potential PET-OMat, first guess at the structure, which DFT may not use (12 atoms): 8 s on 4 vCPUs (Intel Xeon).", "The learned potential PET-OMat, screening and relaxations of candidate slabs, 3 runs (at most 96 atoms): from 30 s (1 face) to 3.2 min (13 faces) on 16 vCPUs, summing to 4.3 min.", "r²SCAN relaxation in a fixed cell, 3 runs (24 atoms, spin-polarised, cell with vacuum): from 68 s (24 k-points, 4 steps) to 98 s (40 k-points, 5 steps) on 16 vCPUs (AMD EPYC), summing to 4.4 min.", "r²SCAN single point, 6 runs (spin-polarised): from 49 s (12 atoms, 756 k-points) to 2.0 min (24 atoms, 84 k-points, cell with vacuum) on 16 vCPUs (AMD EPYC), summing to 8.6 min.", "Together these used 4.6 vCPU-hours.", "These runs were for 3 cuts of its faces together."]}}